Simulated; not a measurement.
{"material": "amorphous HfSrO₃ on InGaP₂", "family": "amorphous insulators on silicon, germanium and other cubic channels", "design": {"channel": "InGaP2", "host": "Hf", "guest": "Sr", "share": 0.5, "nitrogen": 0}, "what": "one periodic stack of amorphous HfSrO₃ and InGaP₂(001), with two interfaces", "formula": "Ga24Hf25In24Sr25O87P40", "method": "A stack is periodic, with two abrupt interfaces on InGaP₂(001), and has no native oxide, interlayer, hydrogen or fixed charge. Both of the channel's faces end in Ga and In. The insulator has just enough extra anions to take the electrons of the faces' cut bonds. The channel is an unstrained, ordered cell of eight atoms, and not a random alloy. The insulator was melted and quenched between the faces by the learned potential PET-MAD, with every mass set to 25 u, under restraints that keep the channel whole, its back bonds free of anions, the anions apart and the film unpolarised. Then r²SCAN relaxed it for up to about eight steps at one k-point, with the channel's inner planes held, and lined up the two sides by the potentials at their atoms. The insulator's edges are medians over 6 cells of the glass alone, which PET-MAD quenched and r²SCAN relaxed. They are from PBE0 with 1/ε∞ of exact exchange, in one snapshot of PET-MAD's zero-point and 300 K vibrations. The channel's edges are HSE06's at r²SCAN's lattice, with the valence edge raised as spin–orbit coupling raises r²SCAN's. The code is our DFT code, but for the channel's lattice and spin–orbit shift and the glass's ε∞, which are VASP's.", "check_against_measurements": {"summary": "This method failed its check, against internal photoemission from one group on 12 channels and photoemission from seven groups on silicon. Between channels, a change in the insulator's conduction edge over the channel's valence edge was 0.68 eV off (root mean square), where 0.5 was allowed and predicting no change gives 0.70. A change of insulator was 0.69 eV off for electrons, against 0.64, and 0.87 for holes, against 0.92. Without silica, both were about twice as far off as predicting no change. Against internal photoemission, the conduction edges of insulators other than silica lay 0.5 eV too low on silicon, on average, and 0.5 eV too high on germanium. Barriers for holes were 0.7 eV too high on average, and Al₂O₃'s and HfO₂'s on silicon 0.9 to 2.3 eV too high. Nine of the alloy channels weren't compared, SiGe among them. The channel's gap, which the barrier for electrons subtracts, is unchecked, as are the density, the permittivity and the bonds.", "properties": {}}, "caveats": ["The potential feels no long-range field, and it sets where the ions near the interface end up, and so the interface's dipole. Melting eight pairs again in r²SCAN moved their mean barriers by up to 0.7 eV, and the standard errors leave that out.", "A stack has a gap if r²SCAN gives it over 0.3 eV at its one k-point. The others are averaged in, and the mean is unsound if they are the majority.", "By our own rule, a cell is partly crystallised if its cations' strongest Bragg peak is over half a perfect crystal's. Glassy ones have 0.15 to 0.4 of it, and some lie between.", "The hybrid's gaps of these glasses can miss those of real films by about 2 eV either way. Silica's is 9.9 eV against a measured 8.9 (Afanas'ev and Stesmans, 2000)."], "this_stack": {"electron_barrier_ev": 1.332, "hole_barrier_ev": 2.566, "r2scan_gap_at_one_k_point_ev": 2.04}, "mean_of_all_stacks": {"electron_barrier_ev": 1.654, "hole_barrier_ev": 2.245, "percent_with_a_gap": 100.0}, "partly_crystallised": false, "strongest_bragg_peak_of_the_cations": 0.261, "mean_atom_of_the_channel_faces": {"bonds_to_insulator_anions": 2.125, "bonds_to_insulator_cations": 0.188, "bonds_along_the_face": 0.0, "share_with_under_four_bonds": 0.0}, "largest_force_left_ev_angstrom": 0.078, "quench_ps": 13.8, "structure_from_learned_potential": {"lattice_angstrom": [[11.355, 0.0, 0.0], [0.0, 11.355, 0.0], [0.0, 0.0, 33.892]], "sites_fractional": [["Ga", 0.0143, 0.0145, 0.4145], ["In", 0.2568, 0.2418, 0.4252], ["Ga", 0.009, 0.5171, 0.4189], ["In", 0.2314, 0.7249, 0.4206], ["Ga", 0.5155, 0.0151, 0.4098], ["In", 0.7245, 0.2359, 0.418], ["Ga", 0.4768, 0.4781, 0.4224], ["In", 0.7982, 0.7849, 0.4275], ["P", 0.119, 0.3731, 0.3812], ["P", 0.386, 0.134, 0.3742], ["P", 0.119, 0.8711, 0.3769], ["P", 0.3862, 0.6233, 0.3801], ["P", 0.6096, 0.3777, 0.3776], ["P", 0.8861, 0.1359, 0.3778], ["P", 0.6324, 0.868, 0.3798], ["P", 0.8875, 0.6372, 0.3788], ["Ga", 0.0044, 0.2576, 0.3361], ["In", 0.2527, 0.0007, 0.3356], ["Ga", 0.0018, 0.7534, 0.3347], ["In", 0.2493, 0.4975, 0.3366], ["Ga", 0.5008, 0.2537, 0.3339], ["In", 0.755, 0.0022, 0.3354], ["Ga", 0.5039, 0.7499, 0.3369], ["In", 0.7516, 0.5043, 0.3372], ["P", 0.1144, 0.125, 0.2931], ["P", 0.3856, 0.375, 0.2931], ["P", 0.1144, 0.625, 0.2931], ["P", 0.3856, 0.875, 0.2931], ["P", 0.6144, 0.125, 0.2931], ["P", 0.8856, 0.375, 0.2931], ["P", 0.6144, 0.625, 0.2931], ["P", 0.8856, 0.875, 0.2931], ["Ga", 0.0, 0.0, 0.2513], ["In", 0.25, 0.25, 0.2513], ["Ga", 0.0, 0.5, 0.2513], ["In", 0.25, 0.75, 0.2513], ["Ga", 0.5, 0.0, 0.2513], ["In", 0.75, 0.25, 0.2513], ["Ga", 0.5, 0.5, 0.2513], ["In", 0.75, 0.75, 0.2513], ["P", 0.1144, 0.375, 0.2094], ["P", 0.3856, 0.125, 0.2094], ["P", 0.1144, 0.875, 0.2094], ["P", 0.3856, 0.625, 0.2094], ["P", 0.6144, 0.375, 0.2094], ["P", 0.8856, 0.125, 0.2094], ["P", 0.6144, 0.875, 0.2094], ["P", 0.8856, 0.625, 0.2094], ["Ga", 0.0, 0.25, 0.1675], ["In", 0.25, 0.0, 0.1675], ["Ga", 0.0, 0.75, 0.1675], ["In", 0.25, 0.5, 0.1675], ["Ga", 0.5, 0.25, 0.1675], ["In", 0.75, 0.0, 0.1675], ["Ga", 0.5, 0.75, 0.1675], ["In", 0.75, 0.5, 0.1675], ["P", 0.1144, 0.125, 0.1256], ["P", 0.3856, 0.375, 0.1256], ["P", 0.1144, 0.625, 0.1256], ["P", 0.3856, 0.875, 0.1256], ["P", 0.6144, 0.125, 0.1256], ["P", 0.8856, 0.375, 0.1256], ["P", 0.6144, 0.625, 0.1256], ["P", 0.8856, 0.875, 0.1256], ["Ga", 0.9919, 0.005, 0.0848], ["In", 0.2513, 0.2497, 0.0859], ["Ga", 0.9978, 0.5015, 0.087], ["In", 0.253, 0.7476, 0.0829], ["Ga", 0.5007, 0.997, 0.0837], ["In", 0.7462, 0.2547, 0.0819], ["Ga", 0.5031, 0.504, 0.0814], ["In", 0.7446, 0.7557, 0.0814], ["P", 0.1065, 0.3718, 0.0477], ["P", 0.3815, 0.1216, 0.046], ["P", 0.1101, 0.8828, 0.0466], ["P", 0.3844, 0.6223, 0.0372], ["P", 0.6253, 0.391, 0.0361], ["P", 0.8725, 0.1177, 0.0386], ["P", 0.6102, 0.878, 0.0357], ["P", 0.89, 0.6237, 0.0445], ["Ga", 0.9954, 0.251, 0.0051], ["In", 0.2331, 0.003, 0.0019], ["Ga", 0.0203, 0.741, 0.0069], ["In", 0.2184, 0.5031, 0.0038], ["Ga", 0.5001, 0.2468, 0.0087], ["In", 0.7108, 0.0315, 0.9913], ["Ga", 0.4581, 0.7832, 0.9949], ["In", 0.8073, 0.4939, 0.9931], ["Hf", 0.3561, 0.9135, 0.9237], ["Sr", 0.7168, 0.4939, 0.5038], ["O", 0.9434, 0.7906, 0.9629], ["O", 0.2058, 0.7686, 0.6181], ["O", 0.6726, 0.9886, 0.6337], ["Sr", 0.2142, 0.2205, 0.8444], ["Hf", 0.9751, 0.1687, 0.6579], ["Hf", 0.3692, 0.8098, 0.6472], ["O", 0.34, 0.5674, 0.8711], ["Hf", 0.6636, 0.6259, 0.8871], ["Hf", 0.4734, 0.1774, 0.9212], ["O", 0.3674, 0.6275, 0.6507], ["Sr", 0.9898, 0.8013, 0.6454], ["Hf", 0.9297, 0.3157, 0.4928], ["O", 0.6898, 0.6439, 0.6651], ["O", 0.2096, 0.4427, 0.666], ["O", 0.0365, 0.5897, 0.6495], ["O", 0.13, 0.094, 0.4421], ["O", 0.9685, 0.0057, 0.6239], ["Sr", 0.7269, 0.3316, 0.9229], ["O", 0.027, 0.5775, 0.9056], ["O", 0.1425, 0.5079, 0.7428], ["Sr", 0.3126, 0.6268, 0.7213], ["Hf", 0.8155, 0.7508, 0.5467], ["Hf", 0.6603, 0.812, 0.6452], ["O", 0.8117, 0.6319, 0.8575], ["O", 0.2074, 0.1834, 0.5592], ["O", 0.7716, 0.0142, 0.9345], ["Hf", 0.671, 0.9254, 0.8947], ["O", 0.6096, 0.1057, 0.4434], ["Sr", 0.8722, 0.4459, 0.8099], ["Sr", 0.8735, 0.8449, 0.8205], ["O", 0.425, 0.4602, 0.7368], ["Sr", 0.5017, 0.0007, 0.5811], ["Sr", 0.5549, 0.8263, 0.7591], ["O", 0.1008, 0.6205, 0.4488], ["O", 0.399, 0.9355, 0.9845], ["O", 0.3167, 0.8238, 0.8733], ["O", 0.5191, 0.7897, 0.6096], ["Hf", 0.224, 0.2551, 0.9424], ["O", 0.8681, 0.3615, 0.875], ["Sr", 0.2853, 0.2897, 0.6118], ["O", 0.8515, 0.1324, 0.7011], ["O", 0.4187, 0.9136, 0.4365], ["O", 0.7778, 0.8014, 0.7585], ["O", 0.7215, 0.612, 0.565], ["Hf", 0.4211, 0.7067, 0.847], ["Hf", 0.0108, 0.1574, 0.7532], ["O", 0.1586, 0.1745, 0.7811], ["O", 0.9674, 0.1471, 0.5082], ["Sr", 0.5069, 0.2558, 0.4922], ["O", 0.0932, 0.2329, 0.9033], ["Hf", 0.0211, 0.4008, 0.8967], ["O", 0.0931, 0.4087, 0.8445], ["Sr", 0.997, 0.9822, 0.9314], ["O", 0.4295, 0.7516, 0.9423], ["Hf", 0.3253, 0.9567, 0.4847], ["O", 0.6557, 0.022, 0.7426], ["O", 0.2632, 0.7867, 0.4771], ["Sr", 0.1139, 0.5218, 0.5181], ["O", 0.6871, 0.3884, 0.6338], ["O", 0.1936, 0.9058, 0.946], ["O", 0.7858, 0.556, 0.9362], ["O", 0.1537, 0.1463, 0.6445], ["O", 0.8005, 0.8152, 0.6049], ["Sr", 0.1601, 0.9955, 0.5882], ["O", 0.8944, 0.2624, 0.7781], ["O", 0.1123, 0.3244, 0.4868], ["O", 0.2264, 0.4937, 0.5798], ["O", 0.3124, 0.097, 0.9185], ["Hf", 0.8117, 0.9684, 0.7271], ["O", 0.1738, 0.4209, 0.9486], ["O", 0.3435, 0.1225, 0.7096], ["O", 0.392, 0.274, 0.9684], ["Hf", 0.9032, 0.7003, 0.9133], ["O", 0.1439, 0.6574, 0.9877], ["Sr", 0.0498, 0.823, 0.4923], ["O", 0.517, 0.0045, 0.9085], ["Sr", 0.276, 0.3065, 0.7352], ["O", 0.9437, 0.3502, 0.6567], ["Hf", 0.5393, 0.4814, 0.7788], ["O", 0.9047, 0.3438, 0.9711], ["Hf", 0.4574, 0.4207, 0.8705], ["Sr", 0.8736, 0.4815, 0.6047], ["Hf", 0.8103, 0.013, 0.5947], ["Hf", 0.2271, 0.0267, 0.6846], ["O", 0.3426, 0.3073, 0.8957], ["Hf", 0.1469, 0.1566, 0.506], ["Sr", 0.5185, 0.7521, 0.475], ["O", 0.5981, 0.3601, 0.5521], ["O", 0.4526, 0.921, 0.5195], ["Sr", 0.724, 0.1594, 0.8026], ["O", 0.6291, 0.6168, 0.7498], ["O", 0.7465, 0.753, 0.4881], ["O", 0.5976, 0.173, 0.9689], ["O", 0.5526, 0.5468, 0.4637], ["O", 0.9088, 0.4525, 0.455], ["O", 0.1229, 0.1586, 0.9821], ["O", 0.7285, 0.7711, 0.9169], ["Hf", 0.2066, 0.5849, 0.6268], ["O", 0.8821, 0.5311, 0.7208], ["O", 0.5571, 0.5589, 0.8372], ["Sr", 0.5634, 0.5502, 0.6101], ["O", 0.5634, 0.261, 0.8799], ["O", 0.5062, 0.1992, 0.618], ["O", 0.3855, 0.3634, 0.4454], ["O", 0.322, 0.1417, 0.4813], ["O", 0.3871, 0.6959, 0.7903], ["O", 0.8606, 0.9284, 0.5434], ["Sr", 0.2105, 0.672, 0.9213], ["Sr", 0.2241, 0.5229, 0.8088], ["O", 0.5743, 0.7782, 0.8635], ["O", 0.3384, 0.9832, 0.6335], ["Sr", 0.5307, 0.0744, 0.6808], ["O", 0.9068, 0.0126, 0.7738], ["O", 0.8131, 0.8301, 0.6866], ["O", 0.0592, 0.0329, 0.7055], ["O", 0.5236, 0.8464, 0.686], ["O", 0.7564, 0.2721, 0.4779], ["O", 0.6837, 0.101, 0.5596], ["O", 0.7328, 0.9838, 0.8459], ["O", 0.8295, 0.1836, 0.6153], ["O", 0.9725, 0.6868, 0.5427], ["O", 0.6635, 0.3649, 0.7749], ["Sr", 0.7782, 0.0491, 0.4932], ["Hf", 0.6548, 0.2576, 0.5952], ["O", 0.9146, 0.4108, 0.5392], ["Sr", 0.7649, 0.3442, 0.7034], ["O", 0.1718, 0.9757, 0.5177], ["Hf", 0.0491, 0.4543, 0.6943], ["O", 0.4034, 0.3886, 0.814], ["O", 0.9112, 0.9226, 0.4464], ["O", 0.0637, 0.2774, 0.7119], ["Hf", 0.7679, 0.6644, 0.7181], ["O", 0.2708, 0.851, 0.6959], ["O", 0.9678, 0.8324, 0.8828], ["O", 0.5745, 0.4863, 0.9094]]}, "structure_after_r2scan": {"lattice_angstrom": [[11.355, 0.0, 0.0], [0.0, 11.355, 0.0], [0.0, 0.0, 33.892]], "sites_fractional": [["Ga", 0.0101, 0.0109, 0.4137], ["In", 0.2508, 0.2405, 0.4256], ["Ga", 0.0044, 0.5122, 0.4176], ["In", 0.2243, 0.7185, 0.4199], ["Ga", 0.5114, 0.0125, 0.4087], ["In", 0.7217, 0.2335, 0.4174], ["Ga", 0.4727, 0.4742, 0.4215], ["In", 0.7928, 0.7835, 0.4258], ["P", 0.1166, 0.3709, 0.3804], ["P", 0.3828, 0.1345, 0.3741], ["P", 0.1163, 0.8684, 0.3763], ["P", 0.3835, 0.6222, 0.3796], ["P", 0.6076, 0.3757, 0.3769], ["P", 0.8844, 0.1357, 0.3773], ["P", 0.6291, 0.8663, 0.3786], ["P", 0.8855, 0.6361, 0.378], ["Ga", 0.0032, 0.2561, 0.3354], ["In", 0.2514, 0.9991, 0.3358], ["Ga", 0.0003, 0.7518, 0.3341], ["In", 0.2479, 0.496, 0.3365], ["Ga", 0.4992, 0.252, 0.3336], ["In", 0.7539, 0.0012, 0.3354], ["Ga", 0.5015, 0.7484, 0.3365], ["In", 0.7501, 0.5025, 0.3371], ["P", 0.1144, 0.125, 0.2931], ["P", 0.3856, 0.375, 0.2931], ["P", 0.1144, 0.625, 0.2931], ["P", 0.3856, 0.875, 0.2931], ["P", 0.6144, 0.125, 0.2931], ["P", 0.8856, 0.375, 0.2931], ["P", 0.6144, 0.625, 0.2931], ["P", 0.8856, 0.875, 0.2931], ["Ga", 0.0, 0.0, 0.2513], ["In", 0.25, 0.25, 0.2513], ["Ga", 0.0, 0.5, 0.2513], ["In", 0.25, 0.75, 0.2513], ["Ga", 0.5, 0.0, 0.2513], ["In", 0.75, 0.25, 0.2513], ["Ga", 0.5, 0.5, 0.2513], ["In", 0.75, 0.75, 0.2513], ["P", 0.1144, 0.375, 0.2094], ["P", 0.3856, 0.125, 0.2094], ["P", 0.1144, 0.875, 0.2094], ["P", 0.3856, 0.625, 0.2094], ["P", 0.6144, 0.375, 0.2094], ["P", 0.8856, 0.125, 0.2094], ["P", 0.6144, 0.875, 0.2094], ["P", 0.8856, 0.625, 0.2094], ["Ga", 0.0, 0.25, 0.1675], ["In", 0.25, 0.0, 0.1675], ["Ga", 0.0, 0.75, 0.1675], ["In", 0.25, 0.5, 0.1675], ["Ga", 0.5, 0.25, 0.1675], ["In", 0.75, 0.0, 0.1675], ["Ga", 0.5, 0.75, 0.1675], ["In", 0.75, 0.5, 0.1675], ["P", 0.1144, 0.125, 0.1256], ["P", 0.3856, 0.375, 0.1256], ["P", 0.1144, 0.625, 0.1256], ["P", 0.3856, 0.875, 0.1256], ["P", 0.6144, 0.125, 0.1256], ["P", 0.8856, 0.375, 0.1256], ["P", 0.6144, 0.625, 0.1256], ["P", 0.8856, 0.875, 0.1256], ["Ga", 0.9932, 0.0035, 0.0844], ["In", 0.2541, 0.2466, 0.0857], ["Ga", 0.9978, 0.5009, 0.0865], ["In", 0.2534, 0.7464, 0.0827], ["Ga", 0.5017, 0.9956, 0.0832], ["In", 0.7479, 0.2528, 0.0815], ["Ga", 0.5063, 0.501, 0.0814], ["In", 0.7468, 0.753, 0.0813], ["P", 0.1044, 0.3663, 0.0482], ["P", 0.383, 0.1193, 0.0445], ["P", 0.1099, 0.8803, 0.0458], ["P", 0.3857, 0.6173, 0.0382], ["P", 0.6298, 0.3886, 0.035], ["P", 0.8735, 0.1154, 0.0375], ["P", 0.6116, 0.8736, 0.0358], ["P", 0.8905, 0.6212, 0.0428], ["Ga", 0.9979, 0.2477, 0.0036], ["In", 0.2336, 0.0004, 0.0008], ["Ga", 0.0228, 0.7376, 0.0054], ["In", 0.2204, 0.497, 0.0057], ["Ga", 0.5061, 0.2426, 0.0076], ["In", 0.7144, 0.0232, 0.9905], ["Ga", 0.4597, 0.7742, 0.996], ["In", 0.8116, 0.4895, 0.9901], ["Hf", 0.3542, 0.9019, 0.9254], ["Sr", 0.7106, 0.4875, 0.5015], ["O", 0.9469, 0.7813, 0.9601], ["O", 0.1874, 0.7569, 0.6181], ["O", 0.651, 0.9812, 0.6322], ["Sr", 0.214, 0.2119, 0.8429], ["Hf", 0.9577, 0.1586, 0.6573], ["Hf", 0.3518, 0.7998, 0.6466], ["O", 0.3447, 0.55, 0.8699], ["Hf", 0.6719, 0.6102, 0.8809], ["Hf", 0.4772, 0.1644, 0.9211], ["O", 0.3468, 0.6201, 0.6535], ["Sr", 0.9671, 0.7893, 0.6423], ["Hf", 0.9253, 0.3106, 0.4907], ["O", 0.6716, 0.6343, 0.6612], ["O", 0.1897, 0.435, 0.6683], ["O", 0.0178, 0.5801, 0.6486], ["O", 0.1272, 0.0891, 0.441], ["O", 0.9501, 0.9965, 0.6233], ["Sr", 0.7327, 0.3193, 0.9206], ["O", 0.0338, 0.5718, 0.9029], ["O", 0.1042, 0.5017, 0.7451], ["Sr", 0.2732, 0.6324, 0.7231], ["Hf", 0.8043, 0.7453, 0.5447], ["Hf", 0.6401, 0.8043, 0.6435], ["O", 0.8195, 0.6181, 0.8515], ["O", 0.1961, 0.1766, 0.5586], ["O", 0.7701, 0.0, 0.933], ["Hf", 0.669, 0.9116, 0.8935], ["O", 0.6067, 0.1024, 0.4419], ["Sr", 0.9091, 0.4356, 0.8072], ["Sr", 0.86, 0.8301, 0.818], ["O", 0.3736, 0.4671, 0.7447], ["Sr", 0.4819, 0.9943, 0.5806], ["Sr", 0.5358, 0.8116, 0.7577], ["O", 0.0948, 0.6138, 0.4486], ["O", 0.3982, 0.9241, 0.9854], ["O", 0.3173, 0.8087, 0.8753], ["O", 0.498, 0.7797, 0.6082], ["Hf", 0.2309, 0.251, 0.9425], ["O", 0.8751, 0.3544, 0.873], ["Sr", 0.2705, 0.2798, 0.6123], ["O", 0.8316, 0.1163, 0.6994], ["O", 0.413, 0.9119, 0.4351], ["O", 0.755, 0.7859, 0.7562], ["O", 0.71, 0.6055, 0.5621], ["Hf", 0.418, 0.6953, 0.8472], ["Hf", 0.9878, 0.1466, 0.7529], ["O", 0.134, 0.1731, 0.781], ["O", 0.9615, 0.1423, 0.5059], ["Sr", 0.5041, 0.2478, 0.4911], ["O", 0.1001, 0.2292, 0.9031], ["Hf", 0.0234, 0.3939, 0.8973], ["O", 0.0984, 0.3994, 0.8444], ["Sr", 0.9982, 0.9738, 0.9284], ["O", 0.4292, 0.7401, 0.9435], ["Hf", 0.3192, 0.9514, 0.4833], ["O", 0.6344, 0.008, 0.7425], ["O", 0.2578, 0.7815, 0.4759], ["Sr", 0.1078, 0.5159, 0.5185], ["O", 0.6716, 0.3801, 0.6319], ["O", 0.1907, 0.8977, 0.9463], ["O", 0.7953, 0.5439, 0.932], ["O", 0.1355, 0.1388, 0.6432], ["O", 0.7794, 0.8093, 0.6025], ["Sr", 0.1399, 0.9893, 0.5868], ["O", 0.8664, 0.2522, 0.776], ["O", 0.1082, 0.3196, 0.4845], ["O", 0.2166, 0.4846, 0.5811], ["O", 0.3147, 0.0868, 0.9233], ["Hf", 0.7897, 0.9548, 0.7263], ["O", 0.186, 0.4195, 0.9486], ["O", 0.3253, 0.1174, 0.7072], ["O", 0.4012, 0.2717, 0.9669], ["Hf", 0.9077, 0.6926, 0.9108], ["O", 0.1456, 0.6502, 0.9883], ["Sr", 0.0422, 0.8171, 0.4913], ["O", 0.5149, 0.9901, 0.9076], ["Sr", 0.2483, 0.2983, 0.7319], ["O", 0.9287, 0.3398, 0.654], ["Hf", 0.5188, 0.4599, 0.7751], ["O", 0.9148, 0.3413, 0.9671], ["Hf", 0.4621, 0.4039, 0.8687], ["Sr", 0.8578, 0.4705, 0.6029], ["Hf", 0.7914, 0.0048, 0.5935], ["Hf", 0.2103, 0.0184, 0.6829], ["O", 0.3479, 0.2906, 0.8947], ["Hf", 0.1413, 0.151, 0.5047], ["Sr", 0.5123, 0.7481, 0.4732], ["O", 0.5901, 0.3534, 0.5509], ["O", 0.4463, 0.9142, 0.518], ["Sr", 0.6947, 0.1518, 0.8008], ["O", 0.6059, 0.594, 0.7446], ["O", 0.74, 0.7501, 0.4862], ["O", 0.6021, 0.1638, 0.9681], ["O", 0.5472, 0.5439, 0.4626], ["O", 0.9001, 0.4413, 0.4509], ["O", 0.1262, 0.1578, 0.9818], ["O", 0.7313, 0.7548, 0.912], ["Hf", 0.1903, 0.5747, 0.628], ["O", 0.8589, 0.5181, 0.7172], ["O", 0.5571, 0.5367, 0.8318], ["Sr", 0.5497, 0.5404, 0.6065], ["O", 0.5678, 0.2443, 0.8782], ["O", 0.4891, 0.1927, 0.6165], ["O", 0.3823, 0.3597, 0.4446], ["O", 0.317, 0.1367, 0.4811], ["O", 0.3703, 0.6966, 0.792], ["O", 0.8518, 0.9229, 0.5427], ["Sr", 0.2218, 0.6473, 0.923], ["Sr", 0.2316, 0.5061, 0.8065], ["O", 0.5765, 0.7612, 0.8594], ["O", 0.318, 0.9731, 0.6318], ["Sr", 0.516, 0.0693, 0.6817], ["O", 0.8907, 0.9971, 0.7714], ["O", 0.7924, 0.8199, 0.6844], ["O", 0.0461, 0.0296, 0.7051], ["O", 0.5061, 0.8384, 0.6846], ["O", 0.7503, 0.2677, 0.4776], ["O", 0.6671, 0.0919, 0.5579], ["O", 0.7226, 0.9735, 0.8444], ["O", 0.8111, 0.1749, 0.6139], ["O", 0.9618, 0.6823, 0.5419], ["O", 0.6112, 0.3257, 0.7594], ["Sr", 0.7718, 0.0437, 0.4921], ["Hf", 0.6396, 0.2483, 0.5941], ["O", 0.9122, 0.4084, 0.5365], ["Sr", 0.7451, 0.329, 0.7016], ["O", 0.1647, 0.9702, 0.5163], ["Hf", 0.0241, 0.4458, 0.6936], ["O", 0.3991, 0.3619, 0.8145], ["O", 0.9061, 0.9193, 0.4451], ["O", 0.036, 0.2695, 0.7117], ["Hf", 0.7448, 0.6502, 0.7152], ["O", 0.2544, 0.8446, 0.6956], ["O", 0.9621, 0.8275, 0.8793], ["O", 0.5842, 0.4728, 0.9052]]}, "definitions": "The barrier for holes is the channel's valence edge less the insulator's, and that for electrons is the insulator's conduction edge less the channel's. By our own rule, the glass's valence edge passes over one filled level for every 20 anions, which in oxides usually puts it 0.2 to 0.7 eV under the highest, and with nitrogen can put it further. Its conduction edge passes over up to as many empty levels that are spread over fewer than ten atoms.", "run_times": ["r²SCAN and HSE06 on the channel's crystal in our DFT code (8 atoms): 85 s on 16 vCPUs (Intel Xeon).", "melt, quench and vibrations of the glass with PET-MAD, 6 runs (100 atoms): 870 to 2,480 s each on 4 vCPUs (AMD EPYC, Intel Xeon).", "r²SCAN relaxation of the glass in our DFT code, 6 runs (100 atoms): 321 to 1,198 s each on 16 vCPUs (AMD EPYC, Intel Xeon).", "levels of the glass in our DFT code, once with HSE06 and twice with dielectric-dependent PBE0, 6 runs (100 atoms): 383 to 1,085 s each on 16 vCPUs (AMD EPYC, Intel Xeon).", "melt and quench of the insulator on the channel with PET-MAD, 10 runs (225 atoms): 670 to 1,785 s each on 16 vCPUs (AMD EPYC, Intel Xeon).", "r²SCAN relaxation of the stack in our DFT code, 10 runs (225 atoms): 335 to 938 s each on 16 vCPUs (AMD EPYC, Intel Xeon)."]}